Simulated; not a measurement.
{"step": "SiHF2* → SiHF* + F*", "face": "Mo₅Si₃(110)", "about": "Part of a network of reactions for the thermal atomic layer deposition of Mo5Si3 on itself. The slab was cut from the crystal at rev-vdW-DF2's lattice (a = 9.661, c = 4.905 Å), and is 6.8 Å thick, with its lowest 39% of atoms held and Si outermost. In rev-vdW-DF2 it had the lowest surface energy of 18 endings of 3 low-index faces that aren't polar, each in its smallest cell, at chemical potentials midway between those of the film's equilibria with its two neighbouring solids. In rev-vdW-DF2's tests of this slab with Cl, CO and an adatom, a finer k-mesh than the energies' moved an energy of adsorption by up to 0.01 eV (0.7%), a wider cell (where the site was the same) by 0.010 eV (0.5%), and more held layers by 0.11 eV (5.8%), where the percentages are of those energies' mean size.", "method": "Plane-wave PAW DFT in our DFT code. rev-vdW-DF2 made the structures and vibrations, from starts that learned potentials proposed, and r²SCAN+rVV10, optB88-vdW and RPBE are single points on those structures. optB88-vdW is close kin to rev-vdW-DF2, so their agreement shows little, and RPBE has no dispersion, so it binds large fragments too weakly. A star marks what is adsorbed. Each fragment is alone in its cell on a clean face, where a film that grows is crowded and rough. Energies are electronic, with no zero-point energy unless they say so. The slab is Mo30Si24, with its lowest 21 atoms held, in a cell of 1.01 nm² by 22.5 Å, with a dipole correction. Its k-mesh is 2×2 shifted for structures and 3×3 for energies, which are extrapolated from a Gaussian smearing of 0.2 eV. Each energy had a search for lower electronic states. rev-vdW-DF2's also tested for a magnet, and the other methods have spin only where it found one. Wavenumbers are with the slab held still, so by the reduced mass the stretch of a bond to one of its atoms is too low, by up to about half where that atom is much the lighter. Reactants and products are each at their lowest found, and apart, from runs that aren't among those timed here. Atoms count as bonded within 1.22 times the sum of their covalent radii plus 0.1 Å, and hollows of different stacking aren't told apart.", "search": "The learned potential PET-MAD began 18 scans and 40 guesses with the bonds half made, and refined the lowest, which it also tried at 24 other places. Another learned potential climbed from 32 copies of the lowest tops. DFT tried 4 of the lowest paths, and a lower one may exist. Moves between sites and conformers are taken to be faster than the step. One calculator jumped between all these structures, which is the likely cause of any warning on its trajectory's energy.", "known_errors": ["Against 15 barriers of small molecules on Ru, Rh, Ir and NiAl, derived from measurements (three are those of functionals that match molecular beams, one of them RPBE), the mean absolute error was 0.41 eV (46% of the mean size) in rev-vdW-DF2, 0.50 (55%) in r²SCAN+rVV10, 0.35 (39%) in optB88-vdW and 0.16 (18%) in RPBE. On average rev-vdW-DF2 put the 7 from the gas 0.56 eV (77%) too low, the 5 splittings on the surface 0.29 eV (31%) too low and the 3 recombinations 0.28 eV (22%) too high. In rev-vdW-DF2, 29 differences between them of over 0.2 eV (0.87 on average) were 58% off, and 86% had the right sign. So rev-vdW-DF2 missed our pass mark (0.2 eV and 25%, with differences under 50% off and 85% right in sign). RPBE met it. Trends between faces are barely tested. No measured case had a halogen, a precursor or a large ligand, or was on Mo or a silicide.", "A random 162 steps were searched again on PET-MAD alone, about three times as hard and from another seed. In rev-vdW-DF2 its top was over 0.1 eV lower (about 14% of a typical barrier) in 24, and that much higher in 11. Only 10 of the lower ones were converged saddles that lead to the products, and those were at most 0.5 eV lower.", "As a test of the program alone, VASP made r²SCAN+rVV10 single points on the same structures for 1099 steps of smaller fragments without spin. Its barriers differed from our DFT code's by a mean 0.004 eV (0.6% of their mean size), and by at most 0.03."], "outcome": "The top is a saddle that was converged on DFT's forces, with a negative curvature along its mode. DFT relaxations from its two sides gave the structures before and after it. Those could stop at 0.05 eV/Å, so either may be a shelf and no true minimum.", "top_above_the_reactants_eV": {"rev-vdW-DF2": 1.09, "r²SCAN+rVV10": 1.18, "optB88-vdW": 1.08, "RPBE": 1.1, "range": "0.10 eV, 9% of their mean size (0.10 eV without RPBE)"}, "reaction_energy_eV": {"rev-vdW-DF2": 0.66, "r²SCAN+rVV10": 0.74, "optB88-vdW": 0.64, "RPBE": 0.64, "range": "0.10 eV, 15% of their mean size (0.10 eV without RPBE)", "signs": "agree"}, "rates": {"about": "By transition-state theory, at kT/h over the highest in free energy of the top and the two sides, with no tunnelling, diffusion or count of equivalent paths. Where two fragments meet, a constant is per site, and is to be multiplied by both coverages. The adsorbate's atoms vibrate harmonically on a rigid slab, with imaginary modes and those under 50 cm⁻¹ raised to that, which understates the entropy of what is loosely bound.", "°C": [200, 300, 400], "forward": {"rev-vdW-DF2_zero_point_change_to_the_top_eV": -0.03, "rev-vdW-DF2_prefactor_over_the_top_at_300_°C_per_s": "6.7e+12", "log10_rate_constant_per_s": {"rev-vdW-DF2": [1.6, 3.6, 5.0], "r²SCAN+rVV10": [0.5, 2.7, 4.3], "optB88-vdW": [1.6, 3.6, 5.0], "RPBE": [1.5, 3.5, 4.9], "range": [1.1, 0.9, 0.7], "range_without_RPBE": [1.1, 0.9, 0.7]}}, "backward": {"rev-vdW-DF2_zero_point_change_to_the_top_eV": 0.0, "rev-vdW-DF2_prefactor_over_the_top_at_300_°C_per_s": "2.6e+12", "log10_rate_constant_per_s": {"rev-vdW-DF2": [7.9, 8.7, 9.2], "r²SCAN+rVV10": [7.7, 8.5, 9.1], "optB88-vdW": [7.7, 8.5, 9.1], "RPBE": [7.5, 8.4, 9.0], "range": [0.4, 0.3, 0.2], "range_without_RPBE": [0.2, 0.2, 0.1]}}}, "in_rev-vdW-DF2": {"apart": {"SiHF2*": "Si to 2 Mo; H to 1 Mo", "F*": "F to 1 Si", "SiHF*": "Si to 2 Mo"}, "along_the_path": {"before": {"eV_against_the_top_on_the_structures_mesh": -1.08, "parting_Si2–F4_Å": 1.61, "bonded": "Si to 2 Mo; H to 1 Mo"}, "top": {"eV_against_the_top_on_the_structures_mesh": 0.0, "parting_Si2–F4_Å": 2.07, "bonded": "Si to 1 Mo and 1 Si; F to 1 Si"}, "after": {"eV_against_the_top_on_the_structures_mesh": -0.51, "parting_Si2–F4_Å": 3.71, "bonded": "Si to 2 Mo; F to 1 Si"}}, "at_the_top": {"bonds_to_the_slab_Å": {"Si2–Mo(s)": [2.44], "Si2–Si(s)": [2.83], "F4–Si(s)": [1.78]}, "own_bonds_Å": {"F1–Si2": 1.61, "Si2–H3": 1.5, "Si2–F4": 2.07}, "bader_charge_e": -0.63, "bader_charges_e": {"F1": -0.85, "Si2": 1.75, "H3": -0.64, "F4": -0.89}, "work_function_eV": {"clean": 4.92, "with_it": 5.14}, "d_band_centre_of_the_bonded_atoms_when_clean_eV": -0.32, "largest_move_of_a_slab_atom_Å": 0.12, "wavenumbers_cm-1": "76i 55 95 128 175 232 318 430 690 819 840 2116", "structure_Å": "F1 0.00 0.00 2.65; Si2 0.83 -0.71 1.47; H3 2.09 -1.15 2.13; F4 0.02 -2.59 1.77; Mo(s) 0.27 -0.52 -0.90; Si(s) -0.21 -2.92 0.03"}}, "run_times": ["a search for a fragment's poses with the learned potential PET-MAD (58 atoms): 401 s on 16 vCPUs (AMD EPYC).", "a search for a step's saddles with the learned potential PET-MAD (58 atoms): 510 s on 16 vCPUs (Intel Xeon).", "rev-vdW-DF2 search for a saddle and its ends in our DFT code, with the learned potential PET-MAD choosing the steps, 2 runs (58 atoms): 396 to 832 s each on 16 vCPUs (AMD EPYC, Intel Xeon).", "rev-vdW-DF2 relaxation of a slab in our DFT code (54 atoms): 20 s on 16 vCPUs (AMD EPYC).", "rev-vdW-DF2 single point on a slab in our DFT code, with a search for lower electronic states, 3 runs (54 to 58 atoms): 14 to 276 s each on 16 vCPUs (AMD EPYC, Intel Xeon).", "r²SCAN+rVV10 single point on a slab in our DFT code, with a search for lower electronic states, 2 runs (54 to 58 atoms): 98 to 105 s each on 16 vCPUs (AMD EPYC, Intel Xeon).", "optB88-vdW single point on a slab in our DFT code, with a search for lower electronic states, 2 runs (54 to 58 atoms): 19 to 33 s each on 16 vCPUs (AMD EPYC).", "RPBE single point on a slab in our DFT code, with a search for lower electronic states, 2 runs (54 to 58 atoms): 16 to 58 s each on 16 vCPUs (AMD EPYC, Intel Xeon).", "searches for saddles and their ends with a learned potential, and not DFT (58 atoms): 19 s on one shared H100.", "rev-vdW-DF2 force constants of an adsorbate by finite differences in our DFT code (58 atoms): 409 s on 16 vCPUs (Intel Xeon)."]}